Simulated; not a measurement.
{"material": "amorphous Hf₄₈Nb₃₁Zr₂₁ oxide", "family": "optical oxide films and glasses", "design": {"base": "Hf", "second": "Zr", "second_percent": 21, "third": "Nb", "third_percent": 31, "fourth": null, "fourth_percent": 0}, "nominal_atomic_percent": {"Hf": 15.21, "Nb": 9.83, "O": 68.3, "Zr": 6.66}, "method": "One cell of this glass, which learned potentials quenched from the melt and DFT then relaxed. One cell's values scatter about the glass's. Springs kept the hot anions from pairing. So fast a quench leaves more disorder than a real glass has, and the composition may really crystallise or unmix. VASP then calculated the cells in r²SCAN+rVV10 at one k-point, without spin. A cell counts as relaxed if no force is over 0.15 eV/Å. A learned potential proposes how the ions follow a strain or a field, and directions in which it slides are pinned. That can leave one cell's modulus a fifth too high. The moduli are Voigt's averages, an upper bound. Neighbours are counted within 1.32 times the cation's usual distance to its three nearest anions, and their means are over the cations. The mean bond length averages each kind of bond's median. The formation energy is from the elements' crystals and molecules, whose runs had their own cutoff and k-meshes, with no correction. The electrons' responses are plain r²SCAN's. The spectrum is of independent electrons on a finer mesh, with the empty bands raised by HSE06's shift. Tauc's line is fitted where α is 30,000 to 200,000 per cm, and no gap is given where it ends well below the cells' lowest transitions. The index is at 633 nm, from ε∞ in a finite field, with that spectrum's dispersion.", "check_against_measurements": {"summary": "Against measurements on dense films and bulk glasses of oxides and oxynitrides, this method's mean error, and its root-mean-square error in a change, were: density 1% low and 5% (45 cases); Young's modulus 18% low and 21% (29 cases); index 1% high and 3% (34 cases); dielectric constant κ 3% low and 37% (76 cases); Tauc gap 13% low and 23% (31 cases, and 1 with no value). Over amorphous materials of all sorts, they were 1% high and 2% for 50 bond lengths, and 1% high and 13% for 53 coordination numbers. No formation energy or thermal conductivity was compared.", "properties": {"density": {"bar": "met", "least_change_taken_as_resolved": "12%"}, "Young's modulus": {"bar": "missed, with an error in a change of 21% (23% among films), against a bar of 11% and 64% for predicting no change", "least_change_taken_as_resolved": "26%"}, "refractive index": {"bar": "missed, with an error in a change of 4.1% among films, against a bar of 3.5% and 19% for predicting no change", "least_change_taken_as_resolved": "7%"}, "dielectric constant κ": {"bar": "missed, with an error in a change of 37% (45% among films), against a bar of 15% and 90% for predicting no change", "least_change_taken_as_resolved": "57%"}, "Tauc gap": {"bar": "missed, with an error in a change of 23%, against a bar of 9% and 39% for predicting no change", "least_change_taken_as_resolved": "26%"}, "mean bond length": {"bar": "missed, with an error in a change of 2.7% among films, against a bar of 2% and 22% for predicting no change", "least_change_taken_as_resolved": "4%"}, "mean coordination number": {"bar": "missed, with an error in a change of 13% (15% among films), against a bar of 10% and 69% for predicting no change", "least_change_taken_as_resolved": "17%"}}}, "atoms_in_the_cell": {"Hf": 16, "Nb": 10, "O": 71, "Zr": 7}, "density_g_per_cm3": 6.96, "youngs_modulus_gpa": 109.993, "mean_coordination": 6.182, "mean_bond_length_angstrom": 2.082, "formation_energy_ev_per_atom": -3.399, "static_dielectric_constant": 20.798, "refractive_index": 2.159, "tauc_gap_ev": 4.455, "bulk_modulus_gpa": 111.69, "shear_modulus_gpa": 41.169, "electronic_dielectric_constant": 4.481, "hse06_gap_between_levels_at_gamma_ev": 4.253, "failures": [], "structure_from_the_learned_potential": {"cubic_cell_side_angstrom": 11.016, "positions_angstrom": {"Hf": [[9.077, 0.842, 0.554], [3.195, 8.029, 2.389], [0.836, 8.084, 7.002], [7.694, 3.548, 9.225], [6.04, 4.237, 5.879], [0.026, 7.181, 0.916], [9.333, 2.823, 6.614], [3.123, 0.088, 7.993], [1.183, 10.591, 0.332], [2.942, 4.943, 0.622], [5.962, 6.006, 2.968], [3.218, 0.111, 3.506], [4.698, 10.38, 0.569], [8.49, 0.363, 3.727], [3.859, 8.459, 5.574], [9.347, 10.929, 8.074]], "Nb": [[10.872, 8.934, 3.563], [4.641, 2.35, 10.624], [0.651, 0.888, 5.496], [0.016, 5.467, 8.713], [9.064, 3.874, 1.897], [2.674, 4.973, 6.253], [6.301, 9.502, 8.694], [1.282, 2.84, 9.293], [6.175, 0.367, 5.874], [7.197, 7.979, 5.251]], "O": [[5.304, 4.267, 3.906], [9.187, 8.135, 0.6], [8.619, 2.88, 0.119], [7.77, 10.823, 1.626], [4.021, 1.872, 3.436], [10.433, 4.29, 3.112], [2.311, 0.283, 6.037], [5.091, 10.848, 7.554], [9.571, 5.42, 0.884], [7.512, 10.356, 7.388], [8.856, 7.5, 5.668], [4.673, 10.549, 5.056], [0.693, 1.496, 10.391], [2.714, 9.083, 7.317], [10.421, 6.788, 9.96], [5.754, 8.303, 6.496], [1.88, 6.541, 1.487], [2.537, 9.165, 4.139], [0.873, 8.612, 10.762], [3.606, 6.317, 10.131], [1.065, 8.917, 2.135], [3.024, 3.312, 10.255], [4.0, 0.665, 9.989], [7.045, 6.636, 1.096], [0.008, 2.662, 5.296], [4.462, 6.374, 1.559], [7.011, 7.76, 3.338], [2.73, 0.196, 1.417], [7.395, 4.324, 2.534], [6.402, 10.641, 10.043], [5.929, 8.773, 0.654], [1.018, 4.673, 10.267], [4.408, 7.295, 3.927], [4.513, 4.943, 6.796], [6.629, 6.058, 5.055], [5.854, 2.749, 9.359], [2.775, 3.432, 5.214], [4.456, 9.791, 2.513], [2.678, 6.925, 6.096], [6.65, 1.195, 3.777], [9.083, 5.059, 9.052], [10.633, 0.063, 1.423], [10.515, 10.658, 4.638], [2.091, 3.825, 1.995], [5.439, 1.281, 1.05], [1.445, 1.267, 3.711], [10.787, 6.239, 6.953], [8.435, 1.3, 5.611], [9.101, 9.405, 3.143], [9.107, 1.959, 2.51], [6.668, 5.365, 9.949], [4.751, 3.762, 1.027], [7.478, 3.865, 7.227], [10.767, 3.471, 8.244], [2.349, 1.923, 8.096], [10.722, 1.073, 7.17], [7.23, 7.944, 9.392], [9.392, 10.732, 9.983], [8.584, 1.906, 8.411], [1.842, 4.598, 7.817], [9.158, 4.475, 5.463], [2.031, 10.266, 9.427], [1.156, 5.247, 4.808], [4.665, 8.607, 9.255], [0.331, 7.956, 5.066], [1.412, 7.015, 8.611], [3.342, 8.775, 0.473], [7.317, 9.971, 4.862], [10.556, 9.402, 7.553], [5.733, 2.135, 6.028], [10.318, 7.136, 2.964]], "Zr": [[7.677, 8.726, 1.671], [2.605, 8.218, 9.618], [10.269, 5.92, 4.829], [5.611, 2.589, 2.731], [5.449, 6.957, 10.649], [8.415, 6.484, 10.417], [1.361, 3.427, 3.731]]}}, "structure_relaxed_by_dft": {"cubic_cell_side_angstrom": 10.987, "positions_angstrom": {"Hf": [[9.306, 0.813, 0.509], [3.263, 8.042, 2.441], [0.882, 8.092, 6.836], [7.647, 3.507, 9.197], [6.011, 4.288, 5.854], [0.056, 6.749, 0.739], [9.257, 2.814, 6.542], [3.056, 0.064, 8.061], [1.327, 10.309, 0.508], [2.926, 5.005, 0.729], [5.984, 5.994, 2.935], [3.234, 0.111, 3.504], [4.728, 10.398, 0.564], [8.463, 0.314, 3.624], [3.937, 8.415, 5.629], [9.336, 10.916, 8.031]], "Nb": [[10.826, 8.943, 3.342], [4.567, 2.398, 10.607], [0.573, 0.803, 5.515], [10.957, 5.516, 8.602], [9.041, 3.786, 1.867], [2.632, 4.961, 6.325], [6.253, 9.48, 8.624], [1.143, 2.841, 9.509], [6.183, 0.414, 5.859], [7.233, 7.989, 5.159]], "O": [[5.27, 4.292, 3.896], [9.223, 7.948, 0.604], [8.555, 2.789, 0.095], [7.857, 10.806, 1.522], [3.991, 1.908, 3.476], [10.431, 4.314, 3.034], [2.238, 0.325, 6.161], [5.033, 10.817, 7.527], [9.461, 5.269, 0.73], [7.5, 10.352, 7.369], [8.892, 7.473, 5.54], [4.707, 10.578, 5.035], [0.371, 1.588, 10.656], [2.729, 9.057, 7.353], [10.265, 6.881, 9.72], [5.856, 8.296, 6.493], [1.916, 6.554, 1.652], [2.698, 9.177, 4.282], [0.917, 8.352, 10.864], [3.54, 6.33, 10.153], [1.4, 9.102, 2.281], [2.892, 3.349, 10.338], [3.964, 0.693, 9.958], [7.02, 6.583, 1.063], [10.949, 2.608, 5.232], [4.462, 6.404, 1.57], [6.962, 7.774, 3.259], [2.813, 0.313, 1.422], [7.382, 4.26, 2.522], [6.342, 10.6, 10.001], [5.882, 8.73, 0.646], [0.93, 4.998, 10.46], [4.474, 7.274, 3.982], [4.489, 5.004, 6.798], [6.681, 6.047, 5.005], [5.758, 2.79, 9.315], [2.77, 3.397, 5.334], [4.492, 9.784, 2.51], [2.655, 6.918, 6.075], [6.658, 1.207, 3.691], [8.988, 5.048, 8.915], [10.631, 10.682, 1.545], [10.44, 10.609, 4.521], [2.082, 3.803, 2.04], [5.431, 1.342, 1.017], [1.455, 1.216, 3.781], [10.772, 6.251, 6.841], [8.375, 1.308, 5.547], [8.978, 9.282, 3.131], [9.258, 1.897, 2.449], [6.592, 5.326, 9.892], [4.735, 3.805, 1.03], [7.441, 3.835, 7.179], [10.708, 3.492, 8.401], [2.077, 1.814, 8.347], [10.632, 1.202, 7.157], [7.173, 7.926, 9.355], [9.405, 10.61, 9.926], [8.526, 1.875, 8.363], [1.81, 4.575, 7.919], [9.161, 4.489, 5.398], [1.939, 10.206, 9.5], [1.168, 5.192, 4.829], [4.631, 8.564, 9.216], [0.34, 8.021, 4.891], [1.364, 7.045, 8.501], [3.274, 8.89, 0.479], [7.31, 9.976, 4.837], [10.659, 9.547, 7.31], [5.726, 2.18, 5.963], [10.424, 7.11, 2.772]], "Zr": [[7.706, 8.686, 1.567], [2.577, 8.157, 9.577], [10.273, 5.912, 4.696], [5.576, 2.606, 2.727], [5.426, 6.937, 10.609], [8.339, 6.454, 10.298], [1.396, 3.354, 3.788]]}}, "run_times": ["melt and quench on the learned potential PET-MAD-S 1.6 (with VASP's single points, to correct its pressure), 6 runs (98 to 104 atoms): 4,471 to 5,187 s each on 4 vCPUs (Intel Xeon).", "r²SCAN+rVV10 relaxation in VASP, 6 runs (98 to 104 atoms): 313 to 1,736 s each on 16 vCPUs (AMD EPYC, Intel Xeon).", "r²SCAN response to a field in VASP, 4 runs (98 to 104 atoms): 1,370 to 3,423 s each on 16 vCPUs (AMD EPYC, Intel Xeon).", "r²SCAN+rVV10 force constants in VASP, 4 runs (98 to 104 atoms): 795 to 1,154 s each on 16 vCPUs (AMD EPYC).", "r²SCAN+rVV10 elastic constants in VASP, 6 runs (98 to 104 atoms): 906 to 1,462 s each on 16 vCPUs (AMD EPYC, Intel Xeon).", "HSE06 levels in VASP, 4 runs (98 to 104 atoms): 225 to 342 s each on 16 vCPUs (AMD EPYC, Intel Xeon).", "r²SCAN optical spectrum in VASP, 4 runs (98 to 104 atoms): 701 to 818 s each on 16 vCPUs (AMD EPYC, Intel Xeon)."]}